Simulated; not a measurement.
{"formula": "Ca11Si9As16", "space_group": "P1", "property": "Bader charges", "method": {"name": "r²SCAN, with Bader's analysis of the density", "program": "our DFT code", "known_error": "In our tests on over 100 crystals, our DFT code's and VASP's mean charges of an element differed by 0.01 e in the median, and by about 0.3 e at most, in perchlorates, where our DFT code's match a calculation with all the electrons."}, "notes": ["Sites are numbered by element in the order of the structure's list, and are given only where an element's atoms differ by 0.05 e or more.", "A Bader charge is not an oxidation state: in a salt it's usually smaller, and in an alloy it also counts how the atoms share the space.", "Our own script averages the atoms' charges, and gives any maximum of the density on a bond between two like atoms of a non-metal or metalloid to those atoms."], "caution": "The crystal's structure or ground state is in some doubt; see the notes after the results.", "structure": {"cell": {"a": 7.119, "b": 7.287, "c": 17.576, "alpha": 90.28, "beta": 89.71, "gamma": 111.42}, "sites": [["Ca", "1a", 0, 0, 0], ["Ca", "1a", -0.002, 0.9667, 0.2577], ["Ca", "1a", 0.4799, 0.5253, 0.7551], ["Ca", "1a", 0.479, 0.4906, 0.5049], ["Ca", "1a", 0.4856, 0.4838, -0.0008], ["Ca", "1a", 0.4926, 0.0066, 0.8795], ["Ca", "1a", 0.4966, 0.0033, 0.3809], ["Ca", "1a", 0.4995, 0.965, 0.1242], ["Ca", "1a", 0.9761, 0.4883, 0.8782], ["Ca", "1a", 0.9818, 0.4852, 0.3825], ["Ca", "1a", 0.9921, 0.0161, 0.5017], ["Si", "1a", 0.0163, 0.9585, 0.8087], ["Si", "1a", 0.0665, 0.4316, 0.1811], ["Si", "1a", 0.4155, 0.0715, 0.6808], ["Si", "1a", 0.4571, 0.5349, 0.3124], ["Si", "1a", 0.5308, 0.971, 0.57], ["Si", "1a", 0.5665, 0.4316, 0.2006], ["Si", "1a", 0.9154, 0.0759, 0.6997], ["Si", "1a", 0.9581, 0.5338, 0.0695], ["Si", "1a", 0.9911, 0.5994, 0.6212], ["As", "1a", 0.202, 0.7807, 0.7432], ["As", "1a", 0.2224, 0.26, 0.6373], ["As", "1a", 0.2324, 0.7518, 0.5124], ["As", "1a", 0.232, 0.2409, 0.872], ["As", "1a", 0.2363, 0.7366, 0.0009], ["As", "1a", 0.2448, 0.2507, 0.3741], ["As", "1a", 0.2588, 0.2427, 0.1381], ["As", "1a", 0.2628, 0.7085, 0.255], ["As", "1a", 0.725, 0.7875, 0.6295], ["As", "1a", 0.7189, 0.2535, 0.7451], ["As", "1a", 0.7314, 0.7403, 0.3815], ["As", "1a", 0.7405, 0.7539, 0.8782], ["As", "1a", 0.7348, 0.2501, 0.5071], ["As", "1a", 0.7467, 0.2477, 0.0082], ["As", "1a", 0.7578, 0.2435, 0.2438], ["As", "1a", 0.7641, 0.708, 0.1278]], "relaxed_in": "r²SCAN", "starting_structure": "a calculated one from the Materials Project"}, "values": {"mean_charges_e": {"Ca": 1.45, "Si": 0.87, "As": -1.48}, "charges_of_unlike_sites_e": {"Si1": 0.91, "Si2": 0.84, "Si3": 0.85, "Si4": 1.03, "Si5": 0.83, "Si6": 0.86, "Si7": 0.95, "Si8": 1.02, "Si9": 0.51, "As1": -1.22, "As2": -1.25, "As3": -1.4, "As4": -1.66, "As5": -1.69, "As6": -1.69, "As7": -1.4, "As8": -1.46, "As9": -1.22, "As10": -1.32, "As11": -1.69, "As12": -1.69, "As13": -1.54, "As14": -1.67, "As15": -1.4, "As16": -1.45}, "mean_basin_volumes_Å3": {"Ca": 14.4, "Si": 15.1, "As": 34.6}}, "ground_state": {"method": "r²SCAN", "program": "our DFT code", "energy_above_hull_meV_per_atom": 53, "magnetic_order": "none"}, "notes_on_the_results": {"notes": ["The remaining notes are on the crystal's structure and ground state.", "The crystal's relaxation moved far from the starting structure.", "At its size, the gap in r²SCAN is typically 20 to 40% too narrow, by our tests, and can be under half the real one."]}, "run_times": {"this_property": ["Our DFT code, r²SCAN single point with Bader charges (36 atoms, 50 k-points): 1.9 min on 16 vCPUs (Intel Xeon)."]}}